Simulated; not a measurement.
{"formula": "Hg2Zn2OF6", "space_group": "Fd-3m", "property": "dielectric response", "method": {"name": "r²SCAN perturbation theory, at 0 K", "program": "dft", "known_error": "In our tests against measurements, in r²SCAN, electronic permittivities of main-group and closed-shell compounds were typically 4% too high (65 crystals), and static ones under 20 were 4% off (85, mostly measured at room temperature)."}, "notes": ["In our tests on crystals that have gaps under 1.5 eV and no Pb or Bi, the electronic permittivity was up to 40% off.", "The indices and the reflectance, at normal incidence, hold well below the gap and above the vibrations, and the polarisability is by Clausius and Mossotti's relation.", "Tensors have x along a and y in the plane of a and b, and a Born tensor is that of the atom at its site's listed position, with a row for each direction of the field.", "The listed frequencies are harmonic, at Γ and transverse, with each degenerate set given once. Stability away from Γ wasn't calculated.", "The values leave out spin–orbit coupling.", "The remaining notes are on the crystal's structure and ground state.", "The gap of a halide in r²SCAN is typically 25 to 35% too narrow, by our tests.", "With spin–orbit coupling a gap in r²SCAN is usually too narrow, so it needn't be nearer the real one than the gap without."], "caution": "Some of these results are doubtful; see the notes after them.", "structure": {"origin_choice": 2, "cell": {"a": 10.426}, "sites": [["Hg", "16c", 0, 0, 0], ["Zn", "16d", 0.5, 0.5, 0.5], ["O", "8a", 0.125, 0.125, 0.125], ["F", "48f", 0.4246, 0.125, 0.125]], "relaxed_in": "r²SCAN", "starting_structure": "a measured one from the Crystallography Open Database"}, "values": {"static_permittivity": 10.5, "electronic_permittivity": 3.43, "ionic_permittivity": 7.07, "refractive_index": 1.85, "principal_refractive_indices": [1.852, 1.852, 1.852], "birefringence": 0.0, "reflectance_below_the_gap": 0.089, "electronic_polarisability_Å3_per_formula_unit": 15.1, "static_permittivity_tensor": [[10.5, 0, 0], [0, 10.5, 0], [0, 0, 10.5]], "electronic_permittivity_tensor": [[3.43, 0, 0], [0, 3.43, 0], [0, 0, 3.43]], "born_charges_e": [{"site": "Hg", "mean": 2.4, "tensor": [[2.4, 0.38, 0.38], [0.38, 2.4, 0.38], [0.38, 0.38, 2.4]]}, {"site": "Zn", "mean": 2.35, "tensor": [[2.35, -0.24, -0.24], [-0.24, 2.35, -0.24], [-0.24, -0.24, 2.35]]}, {"site": "O", "mean": -1.73}, {"site": "F", "mean": -1.29, "tensor": [[-1.31, 0, 0], [0, -1.29, -0.11], [0, -0.11, -1.29]]}], "infrared_active_frequencies_cm-1": [72, 90, 161, 205, 281, 397, 420], "permittivity_that_each_adds": [0.85, 0.2, 3.86, 0.01, 1.59, 0.04, 0.52], "other_optical_frequencies_cm-1": [58, 73, 128, 137, 150, 154, 182, 186, 197, 200, 236, 295, 297, 324, 336, 367, 469, 501], "highest_polar_longitudinal_frequency_cm-1": 473}, "ground_state": {"method": "r²SCAN", "program": "dft", "energy_above_hull_meV_per_atom": 0, "magnetic_order": "none"}, "notes_on_the_results": {"notes": ["The least direct gap is only 1.33 eV in r²SCAN, whose gaps are usually too narrow, so the electronic permittivity and the figures that grow with it may be too large. In our tests r²SCAN's ε∞ was 7% above measurement in GaAs, but 29% in Cu₂O, whose band edge has d states.", "Of the 7.07 that the ions add to the mean permittivity, 3.86 comes from the vibration at 161 cm⁻¹ (kinetic energy 56% F and 38% Zn), 1.59 from that at 281 cm⁻¹ (65% Zn and 30% F) and 0.85 from that at 72 cm⁻¹ (46% Hg, 39% Zn and 14% F). The polar vibrations' mean frequency, weighted by what each adds and taken over inverse squares, is 140 cm⁻¹.", "The lowest optical vibration's kinetic energy is 97% Hg, and the highest one's 100% F.", "The structure's symmetry forbids piezoelectricity."]}, "run_times": {"this_property": ["r²SCAN DFPT Γ-point phonons, permittivity and Born charges with their ground state (22 atoms, 5×5×5 k-mesh, further k-points of its own for the field's response): 91 s on 16 vCPUs (AMD EPYC)."]}}